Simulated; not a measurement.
{"formula": "PaOI2", "space_group": "R3m", "property": "a calculation that gave no result", "of": {"calculation": "harmonic phonons", "settings": {"functional": "r2SCAN", "listed": true}}, "method": {"name": "harmonic phonons, for the crystal as relaxed in r²SCAN+rVV10", "program": "dft"}, "notes": ["The remaining notes are on the crystal's structure and ground state.", "Few compounds of Pa have been made, so a missing competing phase is likelier than usual.", "A partly filled 5f shell has several states in r²SCAN, and a calculation can end in one that is up to 0.1 eV per atom above the lowest, with another gap and another ranking of the magnetic orders.", "r²SCAN puts the filled 5f levels of protactinium too high and the empty ones too low, so the real gap may be much wider than r²SCAN's, as it was by 1.5 to 2 eV in our tests of three dioxides.", "r²SCAN+rVV10 can choose the wrong magnetic order, or give one to a crystal that really has none."], "caution": "Some of these results are doubtful; see the notes after them.", "structure": {"cell": {"a": 3.899, "c": 24.705}, "sites": [["Pa", "3a", 0, 0, 0], ["O", "3a", 0, 0, 0.3333], ["I", "3a", 0, 0, 0.5705], ["I", "3a", 0, 0, 0.7628]], "relaxed_in": "r²SCAN+rVV10", "starting_structure": "a calculated one from the Alexandria database"}, "ground_state": {"method": "r²SCAN+rVV10", "program": "dft", "energy_above_hull_meV_per_atom": 0, "magnetic_order": "ferromagnetic", "kind_of_order_is_decided_in_this_method": false}, "notes_on_the_results": {"notes": ["The spectrum isn't settled, since in the runs for the forces the crystal didn't keep the energy or the gap with which it relaxed.", "The remaining notes are on the crystal's structure and ground state.", "The ground state's moments on protactinium are the spins alone, without the orbital moments that spin–orbit coupling brings. The real moments on protactinium, and their order, may be quite different, or they may vanish.", "The magnetic order is undecided, since the lowest states are too close to rank with confidence."]}, "run_times": {"this_calculation": ["r²SCAN+rVV10 single point (4 atoms, 648 k-points, spin-polarised): 3.8 min on 4 vCPUs (Intel Xeon)."]}}